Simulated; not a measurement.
{"formula": "CuTiSn2S5", "space_group": "Cmc2_1", "property": "relaxed structure and formation energy", "method": {"name": "r²SCAN+rVV10", "program": "dft"}, "notes": ["A learned potential took the relaxation's first steps, and DFT finished it. No distortion of lower symmetry was looked for, except any that an order of spins or orbitals brings, so the crystal may be unstable against one.", "The values with spin–orbit coupling rest on a further run, with no atom moved. All the others leave it out.", "The hull is built from a list of measured and predicted phases of these elements, in the same method. Most of those were relaxed by a learned potential and then loosely by DFT, which in a few left the potential's cell as it was.", "In our tests the cohesive energies of 22 transition metals missed by 0.4 eV per atom on average, and a compound carries its elements' errors in proportion.", "The states at the Fermi level are averaged over about 0.1 eV.", "A label such as Sn1 counts that element's sites, in the structure's order.", "Our list of phases has no other structure of this formula, so none was compared."], "caution": "Some of these results are doubtful; see the notes after them.", "structure": {"cell": {"a": 3.623, "b": 16.453, "c": 12.204}, "sites": [["Cu", "4a", 0, 0.0812, 0], ["Ti", "4a", 0, 0.2918, 0.4323], ["Sn", "4a", 0, 0.3841, 0.795], ["Sn", "4a", 0, 0.3983, 0.17], ["S", "4a", 0, 0.0181, 0.1652], ["S", "4a", 0, 0.1372, 0.4399], ["S", "4a", 0, 0.2116, 0.06], ["S", "4a", 0, 0.225, 0.7873], ["S", "4a", 0, 0.4345, 0.3901]], "relaxed_in": "r²SCAN+rVV10", "before_relaxation": {"source": "a calculated one from the Alexandria database", "space_group": "Cmc2_1", "cell": {"a": 3.644, "b": 17.87, "c": 12.197}, "sites": [["Cu", "4a", 0, 0.0809, 0], ["Ti", "4a", 0, 0.2979, 0.4297], ["Sn", "4a", 0, 0.3553, 0.7771], ["Sn", "4a", 0, 0.4152, 0.17], ["S", "4a", 0, 0.02, 0.1645], ["S", "4a", 0, 0.1578, 0.4278], ["S", "4a", 0, 0.203, 0.0617], ["S", "4a", 0, 0.2091, 0.7859], ["S", "4a", 0, 0.432, 0.3908]]}}, "values": {"formation_energy_eV_per_atom": -0.762, "energy_above_hull_meV_per_atom": 79, "cohesive_energy_eV_per_atom": 4.25, "band_gap_eV": 0.0, "states_at_fermi_level_per_eV_per_atom": 0.15, "unenhanced_sommerfeld_coefficient_mJ_per_K2_per_mol_of_atoms": 0.36, "density_g_per_cm3": 4.65, "volume_Å3_per_atom": 20.21, "magnetic_order": "none", "formation_energy_with_spin_orbit_eV_per_atom": -0.757, "band_gap_with_spin_orbit_eV": 0.0, "states_at_fermi_level_with_spin_orbit_per_eV_per_atom": 0.15, "dimensions_of_bonding": 3, "is_polar": true, "nearest_neighbours_Å": {"Cu–S": 2.27, "Ti–S": 2.39, "Sn–S": 2.56}, "neighbours": {"Cu": "4 S at 2.27 Å and 2 Ti at 2.89 Å [CuS₄ tetrahedron, angles 98 to 118°]", "Ti": "6 S (2 at 2.39, 1 at 2.40 and 3 at 2.55 Å) and 2 Cu at 2.89 Å [TiS₆ octahedron, angles 85 to 99°]", "Sn1": "6 S at 2.56 to 3.20 Å [2 more S at 3.74 Å]", "Sn2": "5 S (2 at 2.68, 1 at 2.75 and 2 at 3.07 Å) [3 more S at 3.35 to 3.39 Å]", "S1": "1 Cu at 2.27 Å and 4 Sn (2 at 2.68 and 2 at 2.90 Å)", "S2": "1 Ti at 2.55 Å and 2 Sn at 2.56 Å", "S3": "1 Cu at 2.27 Å and 2 Ti at 2.39 Å", "S4": "2 Ti at 2.55 Å and 3 Sn (1 at 2.62 and 2 at 3.07 Å)", "S5": "2 Cu at 2.27 Å, 1 Ti at 2.40 Å and 2 Sn at 2.75 and 3.20 Å"}, "shortest_distances_of_other_pairs_Å": {"Cu–Cu": 3.62, "Ti–Ti": 3.62, "Sn–Sn": 3.62, "Ti–Sn": 3.65}, "lowest_mixture_of_other_formulas": [{"formula": "CuTi2S4", "space_group": "Fd-3m", "share_of_atoms": 0.389, "formation_energy_eV_per_atom": -1.375, "structure_is_from": "the Materials Project"}, {"formula": "Sn2S3", "space_group": "Pnma", "share_of_atoms": 0.278, "formation_energy_eV_per_atom": -0.523, "structure_is_from": "the Materials Project"}, {"formula": "SnS", "space_group": "Pnma", "share_of_atoms": 0.185, "formation_energy_eV_per_atom": -0.522, "structure_is_from": "the Materials Project"}, {"formula": "Cu3SnS4", "space_group": "I-42m", "share_of_atoms": 0.148, "formation_energy_eV_per_atom": -0.438, "structure_is_from": "Alexandria"}], "energy_above_that_mixture_meV_per_atom": 79}, "notes_on_the_results": {"notes": ["The crystal's relaxation moved far from the starting structure.", "Through its 4 S, Cu shares edges with 2 Ti, and corners with 2 Cu (Cu–S–Cu 106°) and 8 Sn. Through its 6 S, Ti shares a face with 1 Sn, edges with 2 Cu, 2 Ti and 2 Sn, and corners with 3 Sn. Through its 6 S, Sn1 shares a face with 1 Sn, edges with 2 Ti and 2 Sn, and corners with 4 Cu, 1 Ti and 4 Sn (Sn–S–Sn 133 to 145°). Through its 5 S, Sn2 shares faces with 1 Ti and 1 Sn, edges with 2 Sn, and corners with 4 Cu, 2 Ti and 4 Sn (Sn–S–Sn 133 to 145°).", "The crystal's strongest bonds, judged by their lengths, formed layers before its relaxation, and now form a three-dimensional network. A bond that joins them, Sn–S, has shortened from 3.19 to 2.90 Å.", "The formation energy is relative to fcc Cu, ω-Ti (lower in r²SCAN+rVV10 than its usual form), grey Sn and orthorhombic S₈.", "No lower state came from starting with parallel spins.", "Its electrons could fill whole bands, but these overlap the next by at least 0.91 eV."], "on_the_method": {"known_error": "On compounds with a large volume per atom in our tests, it missed measured formation enthalpies by 0.06 eV per atom and volumes by 1.7% on average. Its competing phases and elements may have used any of our builds. Put on one zero, their energies agreed within 0.13 meV per atom in nine of ten, but about one magnetic run in fifty ended in another state."}}, "run_times": {"relaxation_and_ground_state": ["The learned potential PET-MAD, first guess at the structure, which DFT may not use (18 atoms): 15 s on 4 vCPUs (AMD EPYC).", "r²SCAN+rVV10 single point, 4 runs (18 atoms): from 10 s (120 k-points, light settings) to 19 s (120 k-points, spin-polarised, light settings) on 16 vCPUs (AMD EPYC), summing to 56 s.", "r²SCAN+rVV10 relaxation, 3 runs (18 atoms): from 16 s (120 k-points, 2 steps) to 59 s (120 k-points, 12 steps) on 16 vCPUs (AMD EPYC), summing to 97 s.", "r²SCAN+rVV10 single point with band energies (18 atoms, 144 k-points, bands at 133 k-points): 31 s on 16 vCPUs (AMD EPYC).", "r²SCAN+rVV10 single point with density of states (18 atoms, 81 k-points, 648-point k-mesh for the density of states): 27 s on 16 vCPUs (AMD EPYC).", "r²SCAN+rVV10+SOC single point with density of states (18 atoms, 81 k-points, 648-point k-mesh for the density of states): 96 s on 16 vCPUs (AMD EPYC).", "Together these used 83 vCPU-minutes."]}}